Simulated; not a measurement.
{"formula": "SrIrPd2Al4", "space_group": "R-3m", "property": "Bader charges", "method": {"name": "r²SCAN, with Bader's analysis of the density", "program": "our DFT code", "known_error": "In our tests on over 100 crystals, our DFT code's and VASP's mean charges of an element differed by 0.01 e in the median, and by about 0.3 e at most, in perchlorates, where our DFT code's match a calculation with all the electrons."}, "notes": ["Sites are numbered by element in the order of the structure's list, and are given only where an element's atoms differ by 0.05 e or more.", "A Bader charge is not an oxidation state: in a salt it's usually smaller, and in an alloy it also counts how the atoms share the space.", "Our own script averages the atoms' charges, and gives any maximum of the density on a bond between two like atoms of a non-metal or metalloid to those atoms.", "Electrons between the atoms, as in an electride, count as an atom's unless the density has a maximum there.", "The values leave out spin–orbit coupling."], "values": {"mean_charges_e": {"Sr": 1.32, "Ir": -3.23, "Pd": -1.97, "Al": 1.46}, "charges_of_unlike_sites_e": {"Al1": 2.02, "Al2": 0.91}, "mean_basin_volumes_Å3": {"Sr": 21.6, "Ir": 27.0, "Pd": 27.5, "Al": 11.6}}, "structure": {"cell": {"a": 4.247, "c": 28.824}, "sites": [["Sr", "3a", 0, 0, 0], ["Ir", "3b", 0, 0, 0.5], ["Pd", "6c", 0, 0, 0.2287], ["Al", "6c", 0, 0, 0.1375], ["Al", "6c", 0, 0, 0.4118]], "relaxed_in": "r²SCAN", "starting_structure": "a calculated one from the Alexandria database"}, "ground_state": {"method": "r²SCAN", "program": "our DFT code", "energy_above_hull_meV_per_atom": 77, "magnetic_order": "none"}, "run_times": {"this_property": ["Our DFT code, r²SCAN single point with Bader charges (8 atoms, 722 k-points): 21 s on 4 vCPUs (AMD EPYC)."]}}